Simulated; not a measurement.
{"title": "Selective deposition: RuO₄ [ruthenium tetroxide] on a layer of the inhibitor Et₂S [diethyl sulfide] on bare TiN(100)", "layer": {"each_molecule_binds_by": "Et₂S → C₂H₅S* + C₂H₅*", "molecules_in_the_full_cell": 4, "molecules_per_nm2": 2.2, "note": "The layer is taken as given here, whether or not it would form and last at a process's temperature."}, "notation": "A star marks what is bound to the surface, and an inhibitor's group is written as its formula in square brackets.", "series": [{"series": "Selective deposition: RuO₄ [ruthenium tetroxide] on a layer of Et₂S [diethyl sulfide] on each surface", "what_changes": "the surface"}, {"series": "Selective deposition: each precursor on a layer of Et₂S [diethyl sulfide] on bare TiN(100)", "what_changes": "the precursor"}, {"series": "Selective deposition: RuO₄ [ruthenium tetroxide] on a layer of each inhibitor on bare TiN(100)", "what_changes": "the inhibitor"}], "method": {"slab": "The slab was cut from the bulk crystal, with 4 atomic layers. The lowest 2 are held at the bulk's places. Its pattern was then repeated in a wider cell. Learned potentials proposed the layer's packing. For this record DFT relaxed all but the 80 held atoms of the slab's 220 (Ti₈₀C₁₆H₄₀N₈₀S₄), in a periodic cell of 13.36 by 13.36 Å at 90° (1.78 nm²) that is 25 Å high. Those atoms and that height are the full layer's.", "dft": "Plane-wave PAW DFT, with a cutoff of 540 eV (around which the plane waves fade out), a 2×2 mesh of k-points shifted from Γ by 0.5 and 0.5 of a step, Gaussian smearing of 0.2 eV and a dipole correction. Each gas is one molecule in a box, at the same cutoff. Structures were converged on r²SCAN+rVV10's own forces, to 0.05 eV/Å, or at worst 0.1, unless a doubt says otherwise, by our optimiser, in which a learned potential only chooses the next point. Each energy is then a single point with a search for lower electronic states, magnetic ones included. The values in optB88-vdW and rev-vdW-DF2 are such single points on r²SCAN+rVV10's structures, and not those methods' own minima or saddles.", "search": "The structures were proposed by the potential PET-MAD (PET-MAD-S 1.6, learned from r²SCAN without spin), with D3(BJ) added. For binding, the whole precursor was dropped on the layer from up to 26 starts, and the lowest were briefly annealed with the layer. A reaction's own start counts as bound too, unless the potential's way in to it has a hump that would hinder it. A lower start behind such a hump is noted, or listed as a reaction if it binds by over 1.8 eV. Each search's energies count from the lowest, in DFT, of a few forms of the layer alone, among them any lower one that it had itself made. These reactions were searched, unless a note says otherwise: the sort that is fastest on the clean face and up to two others, at the roomiest places that the layer leaves, and the likeliest of a few sorts of attack on the inhibitor. For each, the precursor was lowered into the layer from up to 26 starts, held with its bonds half made, and annealed. The lowest structures were climbed to saddles, or scanned along those bonds. Where the top was low, the precursor was also drawn back out by stages, to look for a higher point on its way in. DFT then converged the best path's top and its products, but didn't follow the path between them. A saddle has a negative curvature in DFT along the reacting bonds, and may have soft unstable motions besides. Where none was reached, the top is a structure that springs held, without the springs' energy, which can lie above or below the true saddle. Where the way in has a top too, the values are for the one whose free energy at 500 K is estimated to be higher, and each rate takes whichever is higher by its own method and temperature. A second learned potential also annealed some of the best structures, and its structure is used where DFT found that clearly lower. A lower pose or path, or another reaction altogether, may exist.", "warnings": "The optimiser's points go through the program's interface for dynamics, which can warn of a trajectory's energy whenever the search jumps to an unrelated structure. A real change of electronic state at a given structure shows against its single point, and is then listed as a doubt.", "states": "All of these are r²SCAN+rVV10's, unless a key names another method. An atom's number is its place in the cell, and a bonded neighbour is any atom within about 1.3 times the sum of the covalent radii, which at a saddle can be a mere contact. Energies count from the surface before the step, with any arriving gas far away. Atoms' moments are Hirshfeld's. The dipole is the whole cell's, and is positive where its positive end is on top. The room above a site is the mean distance to the inhibitors' nearest heavy atom from points 1.5, 3 and 4.5 Å above it, each counted up to 6 Å. Positions are those of the precursor and the atoms that hold it, with the vacuum along +z.", "rates": "Rates are by transition-state theory, from each named method's energies on r²SCAN+rVV10's structures, with a value for each temperature. The spread is the range of the methods' logarithms. rev-vdW-DF2 and optB88-vdW are close kin, so their agreement shows little. Gases are ideal, with their translation, rigid rotation, symmetry number and spin. Vibrations from the clean face are r²SCAN+rVV10's harmonic ones for the same sort of state without the inhibitor, so they leave out any entropy that crowding takes. Estimated vibrations come from a rule of ours, which turns a gas's rigid motions into soft vibrations and is fitted to calculated ones, so their prefactors are only typical ones. On 919 calculated states, most of them outside that fit, it misses the free energy's thermal part by 12% on average (about 13-fold in a rate at 280 °C), and by far more with bulky ligands, so it's shifted to match a like calculated state where there is one. Every site is taken to cover 0.2 nm², to match the calculated one, to ignore its neighbours and to trap each molecule that strikes it while it's empty. Desorption follows from that by detailed balance. “At once” marks a constant over kT/h, about 10¹³ s⁻¹, where this theory fails and no spread is given. A reaction's rate is how fast an unreacted site is converted for good, if that were its only reaction. A product can fall back until its by-product leaves, or until a further step uses it up, which is assumed to take a second. Only the time that a site spends unreacted is counted, so a rate can exceed that step's. The rate includes the wait for a molecule, so it can't exceed the collisions, and methods that all reach that limit may still differ on the barrier. Tunnelling, other conformers and a weakly bound molecule's free gliding are left out, so the spread isn't the whole error. These are single steps on an ideal face, and not rates of growth."}, "known_errors": ["This method's transition states missed our check against measurements: r²SCAN+rVV10 put 18 of 19, mostly of small molecules on silicon and metals, lower against the gas than experiments do, and was off by 0.38 eV on average (76% of their mean size, or 3.7 decades in a rate at 250 °C), and rev-vdW-DF2 by 0.30 eV (59%). A second check judged r²SCAN+rVV10's mean errors by pass marks that we fixed beforehand. Its measurements are mostly of small molecules, and its desorptions mostly of weakly bound ones, near 200 K. The 55 free-energy barriers to desorption from metals were 22% off, mostly too high, which passes, but is no better than guessing one value for all (rev-vdW-DF2 was 30% off, mostly too low, and misses). Without Au and Ag r²SCAN+rVV10's error is 32%, which would miss. The 31 on bare oxides and graphite were 18% off, which passes (rev-vdW-DF2 was 29% off, and misses). The 20 prefactors of desorption were 1.5 decades off, mostly too high, which only just passes, but is no better than guessing one value for all. The 16 free-energy barriers to a first reaction on metals were 26% off, mostly too low, which misses (rev-vdW-DF2 was 26% off, mostly too low, and misses). The 14 free-energy barriers to a layer's decomposition on metals were 51% off, mostly too high, which misses, and is no better than guessing one value for all (rev-vdW-DF2 was 50% off, and misses). The worst was four times too high, in a perfect layer that left its fragments no free site, and 3 more layers gave no value. The 10 chances that a precursor reacts at a collision were 4.2 decades off, too high in 8, which misses, and is no better than guessing one value for all (rev-vdW-DF2 was 4.0 decades off, too high in 8, and misses). About half of those references are our estimates from the dose that saturates a face, whereas the calculation is for its best site. The 12 chances that H₂ or CH₄ reacts at a collision with a metal were 1.6 decades off, too high in 12, which passes (rev-vdW-DF2 was 1.0 decades off, too high in 10, and passes). The 43 full layers' densities were 27% off, which misses. On metals the outcome was right for 42 of 43 molecules that react on heating, and 18 of 27 that leave whole, which misses. Another 5 of its slowest cases hadn't ended. No rate was checked for a precursor of Mo, Ru or Hf, on a native oxide, or for any precursor on a layer.", "The layer is one packing in a small periodic cell, on an ideal slab, and a missing molecule repeats in every cell. A real layer has a range of gaps, and boundaries and dirt, and can spread aside to make room. A co-reactant can also change it, as by hydrolysing a silane's remaining ligands. So these numbers don't say whether a real film grows. No barrier in a layer has been checked against a measurement.", "Forty cases on layers were searched again, from another seed and with twice the effort. In r²SCAN+rVV10, 76 bound states moved by 0.06 eV on average (5% of the binding), and three were lower by 0.2 to 0.9 eV. 126 reactions' tops moved by 0.15 eV (13% of their mean distance from the gas's level): 12 were lower by 0.2 to 1.3 eV, and 14 higher by 0.2 to 1.0. So the fastest rate at 250 °C moved over a hundredfold on 17 of 75 faces. Both searches share their potentials and their rules for sites, and can miss the same path.", "Outside the rates, energies are electronic ones, extrapolated to no smearing, with no zero-point, thermal or entropy terms and no spin–orbit coupling. They hold for this slab and coverage, and the slab's size wasn't varied for this case.", "These are calculated steps on ideal slabs, and no forecast of whether or where a film grows, even where the methods agree. A rule that we built on such steps called 22 of 50 published cases of selective deposition rightly (44%), where always saying “no selectivity” gets 25."], "on_the_full_layer": {"the_layer_alone": {"room_above_the_roomiest_site_Å": 3.0, "work_function_eV": 3.95, "dipole_e_Å": -1.41}, "binding": {"doubts": ["Some of these results are doubtful; see the notes after them."], "value": {"quantity": "adsorption energy of the whole precursor, which is negative where it binds", "eV": {"r²SCAN+rVV10": -5.56, "optB88-vdW": -4.93, "rev-vdW-DF2": -4.5}, "agreement": "The slab's 3 methods with dispersion agree on the sign, and span 1.06 eV, or 19% of r²SCAN+rVV10's value."}, "held_by": "bonding of its O to the face's Ti", "shortest_distances_Å": {"its O to the face's Ti": 1.75}, "height_of_its_Ru_above_the_undisturbed_layer's_highest_heavy_atom_Å": -1.6, "bader_charge_of_the_bound_molecule_e": -1.93, "notes": ["optB88-vdW's values are less sure, since the program warned of the bound precursor (density in vacuum).", "rev-vdW-DF2's values are less sure, since the program warned of the bound precursor (density in vacuum)."], "notes_on_the_results": {"doubts": ["The program warned of the electronic state or energy of the bound precursor (density in vacuum)."]}}, "reactions": [{"sort": "scission of its Ru–O bond", "equation": "RuO₄ → RuO₃* + O*", "outcome": "DFT converged a saddle. On the way in between the inhibitors, the potential found no hump that lay above both its own top of the reaction and a level 1.1 eV under the gas.", "doubts": ["Some of these results are doubtful; see the notes after them."], "values": [{"quantity": "energy of the saddle, from the layer and the gas apart", "eV": {"r²SCAN+rVV10": -5.41, "optB88-vdW": -4.86, "rev-vdW-DF2": -4.42}, "agreement": "The slab's 3 methods with dispersion agree on the sign, and span 0.99 eV, or 18% of r²SCAN+rVV10's value."}, {"quantity": "barrier, from the bound precursor to the saddle", "eV": {"r²SCAN+rVV10": 0.15, "optB88-vdW": 0.08, "rev-vdW-DF2": 0.09}, "agreement": "The slab's 3 methods with dispersion span 0.07 eV, or 47% of r²SCAN+rVV10's value."}, {"quantity": "that top less the same reaction's on the clean face, each from its own reactants apart, in its own cell and at its own best site, which needn't be the same one", "eV": {"r²SCAN+rVV10": 1.58, "optB88-vdW": 1.21, "rev-vdW-DF2": 1.2}, "agreement": "The slab's 3 methods with dispersion agree on the sign, and span 0.38 eV, or 24% of r²SCAN+rVV10's value."}, {"quantity": "reaction energy with all the products on the surface, from the layer and the gas apart", "eV": {"r²SCAN+rVV10": -6.15, "optB88-vdW": -5.54, "rev-vdW-DF2": -5.09}, "agreement": "The slab's 3 methods with dispersion agree on the sign, and span 1.06 eV, or 17% of r²SCAN+rVV10's value."}], "states": [{"state": "the reaction's top", "energy_eV": -5.41, "lengths_Å": {"Ru221–O223": 3.08, "O223–Ti134": 1.73}, "height_of_its_Ru_above_the_undisturbed_layer's_highest_heavy_atom_Å": -1.6, "bonded_neighbours_Å": {"Ti134": "O223 1.73, O222 2.04, N146 2.23, N147 2.26, N152 2.33, N151 2.37", "Ru221": "O225 1.67, O224 1.92, O222 1.94, S176 2.30", "O223": "Ti134 1.73, Ti128 2.33"}, "bader_charges_e": {"Ti134": 2.04, "Ru221": 1.48, "O223": -1.02}, "work_function_eV": 4.37, "dipole_e_Å": -1.85}, {"state": "the products on the surface", "energy_eV": -6.15, "lengths_Å": {"Ru221–O223": 4.31, "O223–Ti134": 3.41}, "height_of_its_Ru_above_the_undisturbed_layer's_highest_heavy_atom_Å": -1.1, "bonded_neighbours_Å": {"Ti134": "O222 1.75, N152 2.11, N151 2.13, N147 2.16, N146 2.19, N114 2.39", "Ru221": "O225 1.65, O224 1.93, O222 1.94, S176 2.30", "O223": "Ti128 1.63"}, "bader_charges_e": {"Ti134": 2.04, "Ru221": 1.53, "O223": -0.91}, "work_function_eV": 4.4, "dipole_e_Å": -1.89}], "positions_Å": {"the reaction's top": "Ti122 2.63 1.46 12.47; Ti128 0.07 6.59 12.42; Ti133 -1.41 2.66 12.56; Ti134 1.28 4.07 13.03; N146 -0.73 4.64 12.25; N147 2.10 6.02 12.26; N151 0.56 1.97 12.23; N152 3.35 3.38 12.21; S176 0.11 0.05 14.90; Ru221 0.37 2.32 15.08; O222 2.05 2.53 14.12; O223 0.76 5.25 14.19; O224 -1.38 2.59 14.34; O225 0.50 2.83 16.67"}, "notes_on_the_results": {"doubts": ["Its saddle wasn't followed down to the reactants and the products.", "Bonds that the equation doesn't show have changed in the reaction's top (Ti133–S176 parted), and its energy includes that.", "Bonds that the equation doesn't show have changed in the products on the surface (Ti133–S176 parted), and its energy includes that."]}}], "not_searched": ["No further reaction was searched, since in the learned potential the precursor reacts freely with the face itself."], "note_on_the_rates": "The bound precursor hardly leaves at these temperatures, so its metal is taken up however slowly it then reacts.", "rates": {"celsius": [150, 250, 350], "gas_pressure_Pa": 10, "log10_collisions_with_a_site_per_second": [4.3, 4.3, 4.2], "the_whole_molecule": {"vibrations": "estimated", "entropy_of_adsorption_J_per_mol_K_at_250_C_and_1_bar": -187, "desorption": {"log10_prefactor_per_second_at_250_C": 17.8, "arrhenius_activation_energy_eV_at_250_C": {"r²SCAN+rVV10": 5.53, "rev-vdW-DF2": 4.48, "optB88-vdW": 4.91}, "log10_rate_constant_per_second": {"r²SCAN+rVV10": [-48.1, -35.5, -26.9], "rev-vdW-DF2": [-35.6, -25.3, -18.4], "optB88-vdW": [-40.7, -29.5, -21.9], "spread": [12.5, 10.2, 8.5]}}, "log10_share_of_sites_taken_if_it_did_not_react": {"r²SCAN+rVV10": [0.0, 0.0, 0.0], "rev-vdW-DF2": [0.0, 0.0, 0.0], "optB88-vdW": [0.0, 0.0, 0.0], "spread": [0.0, 0.0, 0.0]}}, "reactions": [{"equation": "RuO₄ → RuO₃* + O*", "vibrations": "from the clean face and estimated", "over_its_transition_state_from_the_bound_molecule": {"log10_prefactor_per_second_at_250_C": 13.2, "arrhenius_activation_energy_eV_at_250_C": {"r²SCAN+rVV10": 0.19, "rev-vdW-DF2": 0.13, "optB88-vdW": 0.12}, "log10_rate_constant_per_second": {"r²SCAN+rVV10": [10.9, 11.3, 11.6], "rev-vdW-DF2": [11.6, 11.9, 12.1], "optB88-vdW": [11.7, 12.0, 12.2], "spread": [0.8, 0.7, 0.6]}}, "log10_reverse_rate_constant_per_second": {"r²SCAN+rVV10": [3.6, 5.2, 6.3], "rev-vdW-DF2": [4.5, 5.9, 7.0], "optB88-vdW": [4.3, 5.8, 6.9], "spread": [0.9, 0.7, 0.7]}, "log10_chance_that_a_colliding_molecule_reacts_before_it_leaves": {"r²SCAN+rVV10": [0.0, 0.0, 0.0], "rev-vdW-DF2": [0.0, 0.0, 0.0], "optB88-vdW": [0.0, 0.0, 0.0], "spread": [0.0, 0.0, 0.0]}, "log10_rate_per_site_per_second": {"r²SCAN+rVV10": [4.3, 4.2, 4.2], "rev-vdW-DF2": [4.3, 4.2, 4.2], "optB88-vdW": [4.3, 4.2, 4.2], "spread": [0.0, 0.0, 0.0]}}]}}, "on_the_layer_with_one_molecule_missing": {"the_layer_alone": {"room_above_the_roomiest_site_Å": 3.5, "work_function_eV": 3.82, "dipole_e_Å": -1.28}, "binding": {"notes_on_the_results": {"doubts": ["No sound bound state of the whole precursor was found, but a pose reacted as DFT relaxed it."]}}, "reactions": [{"sort": "scission of its Ru–O bond", "equation": "RuO₄ → RuO₃* + O*", "outcome": "DFT relaxed its product. The proposed top lay beyond that, and DFT found no saddle or crest near it.", "doubts": ["Some of these results are doubtful; see the notes after them."], "values": [{"quantity": "reaction energy with all the products on the surface, from the layer and the gas apart", "eV": {"r²SCAN+rVV10": -8.06, "optB88-vdW": -7.07, "rev-vdW-DF2": -6.65}, "agreement": "The slab's 3 methods with dispersion agree on the sign, and span 1.41 eV, or 17% of r²SCAN+rVV10's value."}], "states": [{"state": "the products on the surface", "energy_eV": -8.06, "lengths_Å": {"Ru206–O207": 2.04, "Ru206–Ti136": 2.71, "O207–Ti136": 1.74}, "height_of_its_Ru_above_the_undisturbed_layer's_highest_heavy_atom_Å": -1.4, "bonded_neighbours_Å": {"Ti136": "O207 1.74, N141 2.07, N153 2.17, N142 2.18, N154 2.18, N116 2.44", "Ru206": "N154 1.98, O210 2.04, O208 2.04, O209 2.04, O207 2.04", "O207": "Ti136 1.74, Ru206 2.04"}, "bader_charges_e": {"Ti136": 2.01, "Ru206": 1.29, "O207": -0.98}, "moments_muB": {"cell": 0.28, "Ti136": 0.0, "Ru206": 0.25, "O207": 0.02}, "work_function_eV": 4.32, "dipole_e_Å": -1.79}], "positions_Å": {"the products on the surface": "N116 6.68 6.69 10.23; Ti130 5.29 9.38 12.68; Ti131 8.04 10.74 12.69; Ti136 6.67 6.64 12.67; Ti137 9.42 7.99 12.67; N141 6.07 4.70 12.27; N142 8.71 5.98 12.30; N153 4.63 7.32 12.33; N154 7.34 8.68 12.30; Ru206 7.33 8.72 14.28; O207 6.68 6.78 14.40; O208 5.40 9.36 14.42; O209 9.25 8.04 14.40; O210 8.01 10.63 14.42"}, "notes_on_the_results": {"doubts": ["No top was located before its product, and none is given. A constrained structure beyond that product stands in for one in its rates, which would be about the same without it.", "Bonds that the equation doesn't show have changed in the products on the surface (Ru206–O208, Ru206–O209 and Ru206–O210 parted), and its energy includes that."]}}, {"sort": "the reaction of a pose as DFT relaxed it", "equation": "RuO₄ → its products* (Ru–O parted)", "outcome": "A pose that the learned potential had reached from the gas, with springs keeping the precursor whole, reacted as DFT relaxed it. No barrier before that pose was searched for.", "doubts": ["Some of these results are doubtful; see the notes after them."], "values": [{"quantity": "reaction energy with all the products on the surface, from the layer and the gas apart", "eV": {"r²SCAN+rVV10": -8.29, "optB88-vdW": -7.25, "rev-vdW-DF2": -6.86}, "agreement": "The slab's 3 methods with dispersion agree on the sign, and span 1.43 eV, or 17% of r²SCAN+rVV10's value."}], "states": [{"state": "the products on the surface", "energy_eV": -8.29, "height_of_its_Ru_above_the_undisturbed_layer's_highest_heavy_atom_Å": -1.4, "bonded_neighbours_Å": {"Ru206": "N154 1.98, O208 2.02, O207 2.04, O210 2.04, O209 2.05"}, "bader_charges_e": {"Ru206": 1.29}, "moments_muB": {"cell": 0.28, "Ru206": 0.25}, "work_function_eV": 4.26, "dipole_e_Å": -1.73}], "notes_on_the_results": {"doubts": ["The search moved inhibitors by up to 1.7 Å across the face, and the energies include that. No barrier to those moves was calculated, so the layer may block more than this shows."]}}], "not_searched": ["No further reaction was searched, since in the learned potential the precursor reacts freely with the face itself."], "rates": {"celsius": [150, 250, 350], "gas_pressure_Pa": 10, "log10_collisions_with_a_site_per_second": [4.3, 4.3, 4.2], "reactions": [{"equation": "RuO₄ → RuO₃* + O*", "note": "A constrained structure stands in for its transition state, so its rate is rough.", "vibrations": "from the clean face", "log10_chance_that_a_colliding_molecule_reacts_before_it_leaves": {"r²SCAN+rVV10": [0.0, 0.0, 0.0], "rev-vdW-DF2": [0.0, 0.0, 0.0], "optB88-vdW": [0.0, 0.0, 0.0], "spread": [0.0, 0.0, 0.0]}, "log10_rate_per_site_per_second_if_it_were_the_only_reaction": {"r²SCAN+rVV10": [4.3, 4.3, 4.2], "rev-vdW-DF2": [4.3, 4.3, 4.2], "optB88-vdW": [4.3, 4.3, 4.2], "spread": [0.0, 0.0, 0.0]}}, {"equation": "RuO₄ → its products* (Ru–O parted)", "note": "No barrier was found on the path to its product, so its rate is an upper limit.", "vibrations": "estimated", "log10_rate_per_site_per_second_if_it_were_the_only_reaction": {"r²SCAN+rVV10": [4.3, 4.3, 4.2], "rev-vdW-DF2": [4.3, 4.3, 4.2], "optB88-vdW": [4.3, 4.3, 4.2], "spread": [0.0, 0.0, 0.0]}}]}}, "run_times": ["annealing of the layer with the learned potential PET-MAD and D3(BJ), 2 runs (205 to 220 atoms): 971 to 1,581 s each on 16 vCPUs (AMD EPYC, Intel Xeon).", "search for the precursor's poses on the layer with the learned potential PET-MAD and D3(BJ), 2 runs (210 to 225 atoms): 1,011 to 1,447 s each on 16 vCPUs (AMD EPYC).", "search for the precursor's reaction in the layer with the learned potential PET-MAD and D3(BJ), 2 runs (210 to 225 atoms): 3,172 to 4,346 s each on 16 vCPUs (Intel Xeon).", "r²SCAN+rVV10 relaxation of a molecule in the DFT code, with the learned potential PET-MAD choosing the steps (5 atoms): 27 s on 8 vCPUs (AMD EPYC).", "r²SCAN+rVV10 single point of a molecule in the DFT code, with a search for lower electronic states (5 atoms): 35 s on 8 vCPUs (AMD EPYC).", "r²SCAN+rVV10 relaxation, with the learned potential PET-MAD choosing the steps, 12 runs (205 to 225 atoms): 111 to 1,819 s each on 16 vCPUs (AMD EPYC, Intel Xeon).", "anneals by molecular dynamics, and relaxations with a learned potential, and not DFT, 3 runs (210 to 225 atoms): 168 to 185 s each on one shared H100.", "r²SCAN+rVV10 single point, with a search for lower electronic states, 8 runs (205 to 225 atoms): 1,101 to 6,163 s each on 16 vCPUs (AMD EPYC, Intel Xeon).", "r²SCAN+rVV10 search for a saddle in the DFT code, with the learned potential PET-MAD choosing the steps, 2 runs (210 to 225 atoms): 3,036 to 4,202 s each on 16 vCPUs (Intel Xeon).", "rev-vdW-DF2 single point, with a search for lower electronic states, 5 runs (205 to 225 atoms): 350 to 7,057 s each on 16 vCPUs (AMD EPYC, Intel Xeon).", "optB88-vdW single point, with a search for lower electronic states, 5 runs (205 to 225 atoms): 384 to 2,994 s each on 16 vCPUs (AMD EPYC, Intel Xeon).", "rev-vdW-DF2 single point of a molecule in the DFT code, with a search for lower electronic states (5 atoms): 14 s on 8 vCPUs (AMD EPYC).", "optB88-vdW single point of a molecule in the DFT code, with a search for lower electronic states (5 atoms): 13 s on 8 vCPUs (AMD EPYC).", "r²SCAN+rVV10 search for a saddle in the DFT code, with the learned potential PET-MAD choosing the steps (210 atoms): 2,898 s on 32 vCPUs (Intel Xeon).", "r²SCAN+rVV10 single point, with a search for lower electronic states (210 atoms): 329 s on 32 vCPUs (AMD EPYC).", "rev-vdW-DF2 single point, with a search for lower electronic states, 3 runs (210 atoms): 327 to 364 s each on 32 vCPUs (AMD EPYC).", "optB88-vdW single point, with a search for lower electronic states, 3 runs (210 atoms): 268 to 471 s each on 32 vCPUs (AMD EPYC, Intel Xeon)."]}